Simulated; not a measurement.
{"formula": "AgGaO2", "space_group": "P6_3/mmc", "property": "band gap", "method": {"name": "HSE06, without phonons or spin–orbit coupling, but for the values that name the coupling", "program": "dft", "known_error": "In our tests on 80 compounds of Cu or Ag, HSE06 missed the measured gap by 0.35 eV on average, and was usually too narrow."}, "values": {"band_gap_eV": 2.06, "gap_type": "indirect", "valence_top_at": "M", "conduction_bottom_at": "Γ", "least_direct_gap_eV": 3.41, "least_direct_gap_at": "Γ", "band_gap_with_spin_orbit_eV": 2.06}, "measured": ["Measured on AgGaO2 (α, R-3m): band gap 2.4 eV.", "Measured on AgGaO2 (β, cristobalite structure, Pna21): band gap 2.18 eV.", "Measured on AgGaO2 (α, delafossite, R-3m): band gap 2.38 eV.", "Measured on GaAgO2 (Pna21): band gap 2.19 eV (powder).", "Measured on AgGaO2 (β, cristobalite type): band gap 2.18 eV."], "structure": {"cell": {"a": 2.984, "c": 12.418}, "sites": [["Ag", "2c", "1/3", "2/3", 0.25], ["Ga", "2a", 0, 0, 0], ["O", "4f", "1/3", "2/3", 0.0808]], "relaxed_in": "r²SCAN", "starting_structure": "a calculated one from the Open Quantum Materials Database"}, "ground_state": {"method": "r²SCAN", "program": "dft", "energy_above_hull_meV_per_atom": 0, "band_gap_eV": 1.13, "magnetic_order": "none"}, "notes_on_the_results": {"notes": ["Spin–orbit coupling doesn't change the gap in r²SCAN on this structure, and so is taken not to change HSE06's."]}, "run_times": {"this_property": ["HSE06 single point with band energies, 2 runs (8 atoms, 243 k-points): 14 s (bands at 4 k-points) and 16 s (bands at 1 k-point) on 16 vCPUs (AMD EPYC).", "r²SCAN+SOC single point with band energies (8 atoms, 128 k-points, with a search for the band edges over many further k-points): 5 s on 16 vCPUs (Intel Xeon).", "Together these used 9.3 vCPU-minutes.", "Of these, the runs added for a study of the band edges with spin–orbit coupling (methods run: r²SCAN+SOC) used 80 vCPU-seconds.", "A calculation may also rest on runs that weren't added for it."]}}